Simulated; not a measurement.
{"formula": "Mg2Pb", "space_group": "Fm-3m", "property": "the gap and the moments in HISS, a hybrid with two range separations", "method": {"name": "a middle-range hybrid, starting from the crystal as relaxed in r²SCAN", "program": "dft", "run_in": "HISS", "in_general": "HISS has exact exchange only at middle range (Lucero et al., 2012). Spin–orbit coupling and zero-point motion are left out. Allowing for those, in our tests it usually beat HSE06 in main-group semiconductors above 1.5 eV (tetrahedral ones mostly within 0.3), copper and silver halides, and wide-gap ionic crystals, though there it stays too narrow. Narrower gaps were too wide, and transition-metal oxides' by up to 3 eV. The DFT code gives the levels and the moments, and our own scripts find the band edges among them.", "caveats": ["Spin–orbit coupling, which is left out, may narrow or close this gap. In our tests on 186 insulators with lead, pooled over methods from PBE and r²SCAN to hybrids and G₀W₀, it took 0.3 eV off the gap in the median, and up to 1.4.", "The authors of HISS fitted its three parameters partly to the band gaps of a small set of solids, and this crystal may have been among them."]}, "notes": ["The DFT code calculated the crystal as relaxed in r²SCAN, with no atom moved, in HISS, which has exact exchange only at middle range, on PBE: at most 36%, where two electrons are 0.8 Å apart, and none where they meet or are far apart."], "structure": {"cell": {"a": 6.828}, "sites": [["Mg", "8c", 0.25, 0.25, 0.25], ["Pb", "4a", 0, 0, 0]], "relaxed_in": "r²SCAN", "starting_structure": "a measured one from the Crystallography Open Database"}, "values": {"band_gap_by_HISS_in_eV": 0.4, "excess_of_the_least_direct_gap_over_the_band_gap_by_HISS_in_eV": 0.53}, "notes_on_the_results": {"notes": ["Band gap (HISS): 0.40 eV, indirect, from Γ to X. The least direct gap is 0.93 eV, at Γ. Spin–orbit coupling, which is left out, may narrow or close this gap. In our tests on 186 insulators with lead, pooled over methods from PBE and r²SCAN to hybrids and G₀W₀, it took 0.3 eV off the gap in the median, and up to 1.4. r²SCAN's own gap is 0.26 eV, and its least direct gap is 0.67 eV."]}, "run_times": {"this_calculation": ["HISS single point with band energies, 2 runs (3 atoms, 6×6×6 k-mesh, bands at 2 k-points): 13 to 44 s each on 16 vCPUs (Intel Xeon)."]}}